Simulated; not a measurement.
{"series": "Ca on C's site in 3C-SiC, at each charge, as a scatterer of heat", "what_changes": "the charge", "about": "These values are gathered from the members' own records, and the series may have further members that aren't given here. A pair of members is compared in the methods that have both. The methods disagree on it if two put it in opposite orders, each by more than any stated margin, and it's otherwise too close to tell if one is within that margin. Signs are counted likewise. A percentage is null where the mean size is within the margin. Agreement between methods doesn't show that they're right.", "quantities": [{"quantity": "the thermal resistivity that 1e20 defects per cm³ add at 300 K, in m K/kW", "methods_and_checks": ["Each value is from VASP's force constants in that method, our T-matrix for one defect, and phono3py's Boltzmann equation, with our own sum over the three lowest branches. HSE06 and PBEsol take part of their force constants from r²SCAN, so the three aren't independent. Scattering by free carriers is left out, and for dopants that give them the measured added resistivity is typically four times r²SCAN's. For other impurities r²SCAN's is typically off by a factor of 1.6, either way. Both missed our pass mark of 1.5. Defects nearly always lower the conductivity, so the tally of signs says little here."], "members": [{"member": "a charge of +3", "note": "In r²SCAN the guest has moved 1.0 Å off the site of the C that it replaces, so it isn't a plain substitution.", "r²SCAN": 4.27, "HSE06": 5.24, "PBEsol": 4.91}, {"member": "a charge of +2", "note": "In r²SCAN the guest has moved 1.0 Å off the site of the C that it replaces, so it isn't a plain substitution.", "r²SCAN": 4.0, "HSE06": 4.15, "PBEsol": 4.52}], "agreement": {"all methods": {"on_each_member's_sign": {"agree": 2, "disagree": 0}, "on_each_pair's_order": {"agree": 1, "disagree": 0}}, "HSE06 against r²SCAN": {"on_each_member's_sign": {"agree": 2, "disagree": 0}, "on_each_pair's_order": {"agree": 1, "disagree": 0}, "mean_difference": 0.56, "mean_absolute_difference_as_percent_of_the_mean_size": 13.5, "mean_absolute_difference_in_changes_between_members_as_percent_of_their_mean_size": 303.7}, "PBEsol against r²SCAN": {"on_each_member's_sign": {"agree": 2, "disagree": 0}, "on_each_pair's_order": {"agree": 1, "disagree": 0}, "mean_difference": 0.58, "mean_absolute_difference_as_percent_of_the_mean_size": 14.0, "mean_absolute_difference_in_changes_between_members_as_percent_of_their_mean_size": 44.4}}}, {"quantity": "the fall in the conductivity, as a mean over directions, at 300 K with 1e20 defects per cm³, in per cent", "methods_and_checks": ["Each value is from VASP's force constants in that method, our T-matrix for one defect, and phono3py's Boltzmann equation, with our own sum over the three lowest branches. HSE06 and PBEsol take part of their force constants from r²SCAN, so the three aren't independent. Scattering by free carriers is left out, and for dopants that give them the measured added resistivity is typically four times r²SCAN's. For other impurities r²SCAN's is typically off by a factor of 1.6, either way. Both missed our pass mark of 1.5. Defects nearly always lower the conductivity, so the tally of signs says little here."], "members": [{"member": "a charge of +3", "note": "In r²SCAN the guest has moved 1.0 Å off the site of the C that it replaces, so it isn't a plain substitution.", "r²SCAN": 67.0, "HSE06": 73.0, "PBEsol": 69.5}, {"member": "a charge of +2", "note": "In r²SCAN the guest has moved 1.0 Å off the site of the C that it replaces, so it isn't a plain substitution.", "r²SCAN": 65.6, "HSE06": 68.2, "PBEsol": 67.6}], "agreement": {"margin": 1.0, "all methods": {"on_each_member's_sign": {"agree": 2, "disagree": 0}, "on_each_pair's_order": {"agree": 1, "disagree": 0}}, "HSE06 against r²SCAN": {"on_each_member's_sign": {"agree": 2, "disagree": 0}, "on_each_pair's_order": {"agree": 1, "disagree": 0}, "mean_difference": 4.3, "mean_absolute_difference_as_percent_of_the_mean_size": 6.5, "mean_absolute_difference_in_changes_between_members_as_percent_of_their_mean_size": 242.9}, "PBEsol against r²SCAN": {"on_each_member's_sign": {"agree": 2, "disagree": 0}, "on_each_pair's_order": {"agree": 1, "disagree": 0}, "mean_difference": 2.25, "mean_absolute_difference_as_percent_of_the_mean_size": 3.4, "mean_absolute_difference_in_changes_between_members_as_percent_of_their_mean_size": 35.7}}}, {"quantity": "the guest's mean stiffness against being moved alone, as a change in per cent from that of the atom that it replaces", "methods_and_checks": ["Each value is from VASP's force constants in that method, our T-matrix for one defect, and phono3py's Boltzmann equation, with our own sum over the three lowest branches. HSE06 and PBEsol take part of their force constants from r²SCAN, so the three aren't independent. Scattering by free carriers is left out, and for dopants that give them the measured added resistivity is typically four times r²SCAN's. For other impurities r²SCAN's is typically off by a factor of 1.6, either way. Both missed our pass mark of 1.5."], "members": [{"member": "a charge of +3", "note": "In r²SCAN the guest has moved 1.0 Å off the site of the C that it replaces, so it isn't a plain substitution.", "r²SCAN": -47.0, "HSE06": -48.0, "PBEsol": -48.0}, {"member": "a charge of +2", "note": "In r²SCAN the guest has moved 1.0 Å off the site of the C that it replaces, so it isn't a plain substitution.", "r²SCAN": -44.0, "HSE06": -45.0, "PBEsol": -44.0}], "agreement": {"margin": 2.0, "all methods": {"on_each_member's_sign": {"agree": 2, "disagree": 0}, "on_each_pair's_order": {"agree": 1, "disagree": 0}}, "HSE06 against r²SCAN": {"on_each_member's_sign": {"agree": 2, "disagree": 0}, "on_each_pair's_order": {"agree": 1, "disagree": 0}, "mean_difference": -1.0, "mean_absolute_difference_as_percent_of_the_mean_size": 2.2, "mean_absolute_difference_in_changes_between_members_as_percent_of_their_mean_size": 0.0}, "PBEsol against r²SCAN": {"on_each_member's_sign": {"agree": 2, "disagree": 0}, "on_each_pair's_order": {"agree": 1, "disagree": 0}, "mean_difference": -0.5, "mean_absolute_difference_as_percent_of_the_mean_size": 1.1, "mean_absolute_difference_in_changes_between_members_as_percent_of_their_mean_size": 33.3}}}]}